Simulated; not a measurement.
{"formula": "C2H8N4O4S2", "space_group": "P-1", "property": "spin–orbit splittings at the band edges", "method": {"name": "r²SCAN with spin–orbit coupling", "program": "dft", "known_error": "In our tests on 11 semiconductors with no atom heavier than tellurium, r²SCAN's split-off energies were typically 5% under the measured ones (in Carrier and Wei, arXiv:cond-mat/0403409), while its gaps are usually too narrow, and its spin splittings have had only one test against measurement (Sakano et al., arXiv:1205.3005)."}, "notes": ["The bands, and so the gap, were made self-consistent with spin–orbit coupling, with no atom moved.", "The crystal has an inversion, which with time reversal keeps every level twofold, so no band's spins are split.", "Coordinates of k are in the reciprocal axes of the conventional cell.", "The remaining notes are on the crystal's structure and ground state.", "In a crystal of molecules, the gap in r²SCAN+rVV10 was typically 35 to 45% narrower than by G₀W₀ in our tests."], "values": {"r²SCAN_gap_without_the_coupling_eV": 3.16, "r²SCAN_gap_with_the_coupling_eV": 3.16, "valence_top_at": "Γ", "conduction_bottom_at": "zone-boundary point k = (0.5, 0.5, 0.5)", "valence_spin_splitting_meV": 0, "valence_spin_splitting_coefficient_α_eV_Å": 0, "conduction_spin_splitting_meV": 0, "conduction_spin_splitting_coefficient_α_eV_Å": 0}, "structure": {"cell": {"a": 7.816, "b": 8.028, "c": 7.806, "alpha": 59.75, "beta": 66.17, "gamma": 88}, "sites": [["C", "2i", 0.0163, 0.0531, 0.2343], ["C", "2i", 0.2862, 0.2326, 0.2129], ["H", "2i", 0.0313, 0.7971, 0.2384], ["H", "2i", 0.0296, 0.3057, 0.2337], ["H", "2i", 0.2214, 0.8266, 0.7527], ["H", "2i", 0.2304, 0.0508, 0.7385], ["H", "2i", 0.2336, 0.9113, 0.2187], ["H", "2i", 0.2192, 0.4632, 0.2556], ["H", "2i", 0.4436, 0.4098, 0.232], ["H", "2i", 0.4652, 0.669, 0.345], ["O", "2i", 0.0314, 0.458, 0.7437], ["O", "2i", 0.3059, 0.5909, 0.7462], ["O", "2i", 0.3029, 0.3003, 0.7225], ["O", "2i", 0.3237, 0.6219, 0.4105], ["N", "2i", 0.0965, 0.9058, 0.2361], ["N", "2i", 0.1058, 0.2014, 0.2273], ["N", "2i", 0.1568, 0.9382, 0.7546], ["N", "2i", 0.3156, 0.3782, 0.2391], ["S", "2i", 0.2374, 0.4866, 0.6708], ["S", "2i", 0.4545, 0.1057, 0.1659]], "relaxed_in": "r²SCAN+rVV10", "starting_structure": "a measured one from the Crystallography Open Database"}, "ground_state": {"method": "r²SCAN+rVV10", "program": "dft", "energy_above_hull_meV_per_atom": 68, "magnetic_order": "none"}, "notes_on_the_results": {"notes": ["Without the coupling, neither edge is a threefold level that lies clear of the other bands, so no split-off energy is given.", "The remaining notes are on the crystal's structure and ground state.", "Its volume ends 6% smaller than in the measured structure from which it began. The calculation leaves out thermal and zero-point expansion."]}, "run_times": {"this_property": ["r²SCAN single point, 2 runs (40 atoms): 7 s (3×3×3 k-mesh) and 14 s (5×5×5 k-mesh) on 16 vCPUs (AMD EPYC).", "r²SCAN single point with band energies, 3 runs (40 atoms, 3×3×3 k-mesh): from 8 s (bands at 30 k-points) to 12 s (bands at 44 k-points) on 16 vCPUs (AMD EPYC), summing to 32 s.", "r²SCAN+SOC single point with band energies (40 atoms, 3×3×3 k-mesh, with a search for the band edges over many further k-points): 20 s on 16 vCPUs (AMD EPYC).", "Together these used 19 vCPU-minutes."]}}